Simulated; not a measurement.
{"formula": "Co5GaS8", "space_group": "F-43m", "property": "relaxed structure and formation energy", "method": {"name": "r²SCAN", "program": "dft", "known_error": "On compounds other than oxides and halides in our tests, it missed measured formation enthalpies by 0.06 eV per atom and volumes by 1.6% on average. Its competing phases and elements may have used any of our builds. Put on one zero, their energies agreed within 0.13 meV per atom in nine of ten, but about one magnetic run in fifty ended in another state."}, "notes": ["The hull is built from a list of measured and predicted phases of these elements, in the same method. Most of those were relaxed by a learned potential and then loosely by DFT, which in a few left the potential's cell as it was.", "In our tests the cohesive energies of 22 transition metals missed by 0.4 eV per atom on average, and a compound carries its elements' errors in proportion.", "A label such as Co1 counts that element's sites, in the structure's order.", "Our list of phases has no other structure of this formula, so none was compared.", "Its gap is called direct or indirect in the zone of the magnetic cell, which is twice as large as the crystal's primitive cell and folds its bands.", "r²SCAN's large moments can open a gap in a chalcogenide or pnictide of Fe, Co or Ni that is really a metal, as FeSe is, though a real gap may also be over twice as wide.", "r²SCAN can choose the wrong magnetic order, or give one to a crystal that really has none."], "caution": "Some of these results are doubtful; see the notes after them.", "structure": {"cell": {"a": 9.525}, "sites": [["Co", "4a", 0, 0, 0], ["Co", "16e", 0.6275, 0.6275, 0.6275], ["Ga", "4c", 0.25, 0.25, 0.25], ["S", "16e", 0.3887, 0.3887, 0.3887], ["S", "16e", 0.8626, 0.8626, 0.8626]], "relaxed_in": "r²SCAN", "before_relaxation": {"source": "a calculated one from the Alexandria database", "space_group": "F-43m", "cell": {"a": 9.512}, "sites": [["Co", "4a", 0, 0, 0], ["Co", "16e", 0.6275, 0.6275, 0.6275], ["Ga", "4c", 0.25, 0.25, 0.25], ["S", "16e", 0.3901, 0.3901, 0.3901], ["S", "16e", 0.8647, 0.8647, 0.8647]]}}, "values": {"formation_energy_eV_per_atom": -0.571, "energy_above_hull_meV_per_atom": 20, "cohesive_energy_eV_per_atom": 4.15, "band_gap_eV": 0.08, "gap_is_direct": false, "least_direct_gap_eV": 0.4, "density_g_per_cm3": 4.77, "volume_Å3_per_atom": 15.43, "magnetic_order": "antiferromagnetic", "kind_of_order_is_decided_in_this_method": false, "net_moment_μB_per_formula_unit": 0.0, "dimensions_of_bonding": 3, "is_polar": false, "nearest_neighbours_Å": {"Co–S": 2.24, "Ga–S": 2.29}, "neighbours": {"Co1": "4 S at 2.27 Å [CoS₄ tetrahedron]", "Co2": "6 S (3 at 2.24 and 3 at 2.29 Å) [CoS₆ octahedron, angles 82 to 96°]", "Ga": "4 S at 2.29 Å [GaS₄ tetrahedron]", "S1": "3 Co at 2.29 Å and 1 Ga at 2.29 Å", "S2": "4 Co (3 at 2.24 and 1 at 2.27 Å)"}, "shortest_distances_of_other_pairs_Å": {"Co–Co": 3.3, "Co–Ga": 3.96}, "lowest_mixture_of_other_formulas": [{"formula": "Co3S4", "space_group": "Fd-3m", "share_of_atoms": 0.75, "formation_energy_eV_per_atom": -0.541, "structure_is_from": "the Materials Project"}, {"formula": "CoGa2S4", "space_group": "I-4", "share_of_atoms": 0.25, "formation_energy_eV_per_atom": -0.743, "structure_is_from": "the Materials Project"}], "energy_above_that_mixture_meV_per_atom": 20}, "notes_on_the_results": {"notes": ["A learned potential took the relaxation's first steps, and DFT finished it. Its relaxation looked for no distortion of lower symmetry, except any that an order of spins or orbitals brings. A separate calculation of its harmonic phonons, in the same method, gave an imaginary mode. That may mean that the crystal would distort at 0 K, but in a metal or a magnet it can also be only an error of that calculation. These values are for the structure as given.", "Through its 4 S, Co1 shares corners with 12 Co (Co–S–Co 122°). Through its 6 S, Co2 shares edges with 6 Co, and corners with 3 Co (Co–S–Co 122°) and 3 Ga. Through its 4 S, Ga shares corners with 12 Co.", "The formation energy is relative to ferromagnetic fcc Co (lower in r²SCAN than its usual form), α-Ga and orthorhombic S₈.", "The relaxed crystal is itself among the listed phases, one from Alexandria.", "The magnetic order is undecided, since the lowest states are too close to rank with confidence.", "The Co ions lie on a symmetry axis and, by a rough count from the net moment, may have their d level partly filled. Uniform strains that split it led to no clearly lower state, but no run started from a Jahn–Teller distortion that alternates from ion to ion. So r²SCAN could have missed a gap that needs such a distortion, or an order of the orbitals or charges.", "In its magnetic order, a distortion strains the crystal by up to 0.6% and shifts atoms by up to 0.04 Å, which is averaged out in the structure that is given."]}, "run_times": {"relaxation_and_ground_state": ["The learned potential PET-OMat, first guess at the structure, which DFT may not use (14 atoms): 10 s on 4 vCPUs (AMD EPYC).", "r²SCAN single point, 24 runs: from 9 s (14 atoms, 4×4×4 k-mesh, spin-polarised, light settings) to 7.8 min (28 atoms, 500 k-points, spin-polarised) on 4 vCPUs, summing to 37 min.", "r²SCAN single point, 14 runs (spin-polarised): from 11 s (14 atoms, 8×8×8 k-mesh) to 76 s (28 atoms, 256 k-points) on 16 vCPUs (AMD EPYC), summing to 7.2 min.", "r²SCAN relaxation, 6 runs (spin-polarised): from 14 s (14 atoms, 6×6×6 k-mesh, 6 steps) to 38 s (28 atoms, 108 k-points, 5 steps) on 16 vCPUs (AMD EPYC), summing to 2.6 min.", "r²SCAN relaxation (28 atoms, 108 k-points, spin-polarised, 3 steps): 4.8 min on 4 vCPUs (Intel Xeon).", "r²SCAN single point with band energies, 2 runs (28 atoms, 256 k-points, spin-polarised): 66 s (bands at 16 k-points) and 99 s (bands at 68 k-points) on 16 vCPUs (AMD EPYC).", "Together these used 6.1 vCPU-hours."]}}